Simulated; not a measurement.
{"material": "Hf0.5Zr0.5O2 with Y on 6.25% of the cation sites, Ge on 3.12% of the cation sites and compensating vacancies on 1.56% of the O sites, stress-free", "series": ["Hf0.5Zr0.5O2 with 2 X on cation sites, 1 Ge on cation sites and 1 anion vacancy, in a cell of 32 formula units, stress-free: the element X changes", "Hf0.5Zr0.5O2 with 2 Y on cation sites, 1 X on cation sites and 1 anion vacancy, in a cell of 32 formula units, stress-free: the element X changes", "Fluorite oxides with 2 Y on cation sites, 1 Ge on cation sites and 1 anion vacancy, in a cell of 32 formula units, stress-free: the host changes", "Hf0.5Zr0.5O2 with 2n Y on cation sites, n Ge on cation sites and n anion vacancies, in a cell of 32 formula units, stress-free: the number n changes"], "method": "Plane-wave PAW DFT in our DFT code, with static nuclei, in a neutral periodic cell of 32 formula units, Zr15Hf14Y2GeO63. Structures were searched with the learned potential PET-MAD, which also proposed the steps, and relaxed on r²SCAN+rVV10's forces at the k-point (¼, ¼, ¼). Values in r²SCAN, PBEsol and LDA are each relaxed again in that functional, on its own lattice, and HSE06's are single points on the r²SCAN+rVV10 structures. Energies, gaps and charges are taken on four k-points that include Γ, after a search for lower electronic states, which also tries spin in the main method, and in the others if the gap is narrow. A gap is between the last filled and the first empty level there, a defect's included. The smooth cutoff is centred at 570 eV, or 510 eV in HSE06. The cell's edges are free and its angles held, but for the monoclinic phase's own. The polar phase's long axis is a, its polar and spacer layers alternate along b, and its polar axis is c. Space groups are those of the pure oxides. Each phase was tested for a plateau by relaxing its atoms further, towards 0.001 eV/Å, and then its cell if they moved, and any fall of over 0.5 meV per formula unit was kept. The cations are in one fixed quasi-random arrangement. Coordinations are Hoppe's effective ones, with their weighted bond lengths. PET-MAD tried each compensating vacancy or guest anion on each site in turn, separately in each stress-free phase. The search for the tetragonal phase leans against forms in which Hf and Zr lose their eighth bond, and of two searches for a sevenfold phase, one that keeps it whole is preferred to one that half collapses. Two cells' levels are lined up by the mean electrostatic potential at their O atoms. There is no vibrational, surface or interface energy.", "known_errors": ["The checks against measurements give mean differences, for r²SCAN+rVV10 unless another method is named. Our marks were set beforehand. A value's is in brackets, and changes between compositions or stresses have to be within 50% of their size, with 80% going the right way.", "The polar phase's lattice constants, against measured ones of HfO2 with Ce, Y or Zr and of ZrO2: 0.6% off on 16 values (mark 1%). This met our marks.", "The HSE06 gap, against a film of Hf0.5Zr0.5O2: 6% too high on 1 value (mark 10%). This met our marks.", "The tetragonal phase's energy over the monoclinic's at 0 K, against the heats of that change in hot HfO2 and ZrO2: 28% too high on 2 values (mark 30%); the change is 98% off. This missed our marks.", "Whether the dopants with which one lab found a high remanent polarisation (Y, La, Sr, Ba, Nd, Sm and Er) favour polar over monoclinic HfO2, at 6.25%, more than those with a low one (Al, Ga, In, Mg, Co and Ni): 42 of 42 pairs go the right way. This met our marks. The order within either group wasn't tested.", "Which way HfO2's phases move with more Y, Sr, Ba, Mg or Ce, against experiment: 5 of 6 go the right way. This met our marks. The wrong one is Mg's.", "Other dopants weren't checked, nor the effects of vacancies or strain.", "VASP's r²SCAN+rVV10 differs by 6% on 23 energies (of 36 meV per formula unit on average).", "In undoped crystals, on 33 energies (of 47 meV per formula unit on average), the differences from the RPA are 6% for r²SCAN+rVV10, 33% for r²SCAN, 13% for PBEsol, 35% for LDA and 50% for HSE06.", "A doped cell's stress-free phases are searched twice, the second time harder. So a lower form may remain.", "Another quasi-random arrangement of the dopants changed 84 energies between phases by 24% on average, and 28 meV per formula unit at most."], "energy_over_the_polar_phase_meV_per_formula_unit": {"monoclinic (P2₁/c)": {"r²SCAN+rVV10": -25.5, "r²SCAN": -42.6, "PBEsol": -43.4, "LDA": -29.2, "HSE06": -54.6, "methods_agree_on_the_sign": "yes"}, "antipolar orthorhombic (Pbca)": {"r²SCAN+rVV10": -10.6, "r²SCAN": -5.6, "PBEsol": -7.9, "LDA": -8.8, "HSE06": -1.5, "methods_agree_on_the_sign": "too close to tell"}, "tetragonal (P4₂/nmc)": {"r²SCAN+rVV10": -8.4, "r²SCAN": -2.7, "PBEsol": -8.6, "LDA": -22.8, "HSE06": -5.4, "methods_agree_on_the_sign": "yes"}}, "lowest_of_these": {"r²SCAN+rVV10": "monoclinic", "r²SCAN": "monoclinic", "PBEsol": "monoclinic", "LDA": "monoclinic", "HSE06": "monoclinic"}, "r²SCAN+rVV10_over_the_polar_phase_in_two_other_quasi_random_arrangements_searched_once_meV_per_formula_unit": [{"monoclinic": -18.7, "antipolar": -11.0, "tetragonal": -10.1}, {"monoclinic": -23.5, "antipolar": -10.8, "tetragonal": -20.1}], "changes": {"from": "Hf0.5Zr0.5O2, stress-free", "the monoclinic (P2₁/c) phase's energy over the polar phase's, in meV per formula unit": {"r²SCAN+rVV10": 13.4, "r²SCAN": 13.1, "PBEsol": 13.0, "LDA": 15.0, "HSE06": 11.0, "methods_agree_on_the_sign": "yes"}, "the antipolar orthorhombic (Pbca) phase's energy over the polar phase's, in meV per formula unit": {"r²SCAN+rVV10": 6.2, "r²SCAN": 7.4, "PBEsol": 6.1, "LDA": 7.1, "HSE06": 9.0, "methods_agree_on_the_sign": "yes"}, "the tetragonal (P4₂/nmc) phase's energy over the polar phase's, in meV per formula unit": {"r²SCAN+rVV10": -62.3, "r²SCAN": -59.1, "PBEsol": -59.1, "LDA": -62.0, "HSE06": -59.6, "methods_agree_on_the_sign": "yes"}, "the polar phase's gap, in eV": {"r²SCAN+rVV10": -0.51, "r²SCAN": -0.5, "PBEsol": -0.43, "LDA": -0.42, "HSE06": -0.54, "methods_agree_on_the_sign": "yes"}, "the polar phase's last filled and first empty levels, in eV": {"HSE06": [0.05, -0.49]}}, "phases": {"polar orthorhombic (Pca2₁)": {"search": "PET-MAD relaxed 91 starts, of which 91 kept this phase, and r²SCAN+rVV10 refined 10.", "r²SCAN+rVV10": {"a_b_c_A": [5.253, 5.058, 5.088], "volume_per_cation_site_A3": 33.79, "by_element": {"Y": {"coordination": 6.7, "bond_A": 2.264, "bader_charge_e": 2.25}, "Hf": {"coordination": 6.6, "bond_A": 2.128, "bader_charge_e": 2.73}, "Zr": {"coordination": 6.6, "bond_A": 2.14, "bader_charge_e": 2.69}, "Ge": {"coordination": 4.0, "bond_A": 1.809, "bader_charge_e": 2.48}, "O": {"coordination": 3.3, "bond_A": 2.121, "bader_charge_e": -1.36}}, "mean_anion_shifts_from_fluorite_A": {"tetragonal_along_a": 0.335, "polar_along_c": 0.251, "antipolar_along_c": 0.24}, "rms_shift_from_the_pure_phase_A": 0.14}, "r²SCAN": {"a_b_c_A": [5.272, 5.069, 5.102]}, "PBEsol": {"a_b_c_A": [5.243, 5.051, 5.08]}, "LDA": {"a_b_c_A": [5.192, 5.014, 5.038]}, "gap_eV": {"r²SCAN+rVV10": 4.07, "r²SCAN": 4.08, "PBEsol": 3.6, "LDA": 3.63, "HSE06": 5.18}, "lowest_sites_found": [{"what": "anion vacancy", "bonded_sites": ["Ge", "Zr", "Zr"], "nearest_dopant_A": 2.1}]}, "monoclinic (P2₁/c)": {"search": "PET-MAD relaxed 91 starts, of which 90 kept this phase, and r²SCAN+rVV10 refined 18.", "r²SCAN+rVV10": {"a_b_c_A": [5.298, 5.144, 5.21], "angles_deg": [90.0, 90.0, 99.4], "volume_per_cation_site_A3": 35.02, "by_element": {"Y": {"coordination": 6.6, "bond_A": 2.255, "bader_charge_e": 2.24}, "Hf": {"coordination": 6.6, "bond_A": 2.123, "bader_charge_e": 2.72}, "Zr": {"coordination": 6.6, "bond_A": 2.138, "bader_charge_e": 2.68}, "Ge": {"coordination": 4.7, "bond_A": 1.857, "bader_charge_e": 2.46}, "O": {"coordination": 3.3, "bond_A": 2.122, "bader_charge_e": -1.35}}}, "r²SCAN": {"a_b_c_A": [5.33, 5.165, 5.209], "angles_deg": [90.0, 90.0, 99.6]}, "PBEsol": {"a_b_c_A": [5.3, 5.143, 5.199], "angles_deg": [90.0, 90.0, 99.8]}, "LDA": {"a_b_c_A": [5.245, 5.098, 5.165], "angles_deg": [90.0, 90.0, 99.7]}, "gap_eV": {"r²SCAN+rVV10": 4.19, "r²SCAN": 4.21, "PBEsol": 3.55, "LDA": 3.56, "HSE06": 5.31}, "last_filled_and_first_empty_levels'_shifts_from_the_polar_phase_eV": {"HSE06": [0.01, 0.14]}, "lowest_sites_found": [{"what": "anion vacancy", "bonded_sites": ["Ge", "Hf", "Zr"], "nearest_dopant_A": 2.1}]}, "antipolar orthorhombic (Pbca)": {"search": "PET-MAD relaxed 91 starts, of which 91 kept this phase, and r²SCAN+rVV10 refined 9.", "r²SCAN+rVV10": {"a_b_c_A": [5.245, 5.035, 5.066], "volume_per_cation_site_A3": 33.45, "by_element": {"Y": {"coordination": 6.8, "bond_A": 2.268, "bader_charge_e": 2.25}, "Hf": {"coordination": 6.6, "bond_A": 2.126, "bader_charge_e": 2.72}, "Zr": {"coordination": 6.7, "bond_A": 2.144, "bader_charge_e": 2.69}, "Ge": {"coordination": 5.7, "bond_A": 1.921, "bader_charge_e": 2.53}, "O": {"coordination": 3.3, "bond_A": 2.128, "bader_charge_e": -1.36}}}, "r²SCAN": {"a_b_c_A": [5.256, 5.049, 5.082]}, "PBEsol": {"a_b_c_A": [5.239, 5.029, 5.061]}, "LDA": {"a_b_c_A": [5.198, 4.99, 5.017]}, "gap_eV": {"r²SCAN+rVV10": 4.24, "r²SCAN": 4.25, "PBEsol": 3.71, "LDA": 3.71, "HSE06": 5.37}, "last_filled_and_first_empty_levels'_shifts_from_the_polar_phase_eV": {"HSE06": [-0.15, 0.03]}, "lowest_sites_found": [{"what": "anion vacancy", "bonded_sites": ["Ge", "Hf", "Hf", "Zr"], "nearest_dopant_A": 2.2}]}, "tetragonal (P4₂/nmc)": {"search": "PET-MAD relaxed 91 starts, of which 91 kept this phase, and r²SCAN+rVV10 refined 18.", "r²SCAN+rVV10": {"a_b_c_A": [5.083, 5.158, 5.083], "volume_per_cation_site_A3": 33.32, "by_element": {"Y": {"coordination": 7.8, "bond_A": 2.318, "bader_charge_e": 2.27}, "Hf": {"coordination": 6.8, "bond_A": 2.148, "bader_charge_e": 2.74}, "Zr": {"coordination": 6.6, "bond_A": 2.144, "bader_charge_e": 2.69}, "Ge": {"coordination": 4.0, "bond_A": 1.787, "bader_charge_e": 2.5}, "O": {"coordination": 3.3, "bond_A": 2.133, "bader_charge_e": -1.36}}, "rms_shift_from_the_pure_phase_A": 0.18, "share_of_Hf_and_Zr_with_eight_bonds_of_those_that_vacancies_allow": 0.99}, "r²SCAN": {"a_b_c_A": [5.095, 5.186, 5.094]}, "PBEsol": {"a_b_c_A": [5.077, 5.142, 5.077]}, "LDA": {"a_b_c_A": [5.037, 5.084, 5.038]}, "gap_eV": {"r²SCAN+rVV10": 4.64, "r²SCAN": 4.66, "PBEsol": 4.12, "LDA": 4.11, "HSE06": 5.79}, "last_filled_and_first_empty_levels'_shifts_from_the_polar_phase_eV": {"HSE06": [-0.16, 0.46]}, "lowest_sites_found": [{"what": "anion vacancy", "bonded_sites": ["Hf", "Hf", "Zr", "Zr"], "nearest_dopant_A": 4.0}]}, "non-polar orthorhombic (Pbcn)": {"search": "PET-MAD relaxed 123 starts, of which 96 kept this phase, and r²SCAN+rVV10 refined 18.", "not_found": "In r²SCAN+rVV10 it relaxed to a structure nearer to the polar phase. It ended 0.12 Å rms from the pure polar phase, with 0 atoms over 0.7 Å from its sites, and 10% of the way to the tetragonal phase. That end lies at +15.9 meV per formula unit from the polar phase."}}, "r²SCAN+rVV10_structure_of_the_polar_phase": {"cell_A": [[10.507, 0.0, 0.0], [0.0, 10.115, 0.0], [0.0, 0.0, 10.175]], "fractional_positions": {"Y": "0.0124 0.0087 0.0010; 0.5125 0.5053 0.4989", "Hf": "0.0169 0.0055 0.5049; 0.9864 0.2404 0.7450; 0.0147 0.5125 0.4999; 0.9854 0.7430 0.2599; 0.2649 0.2388 0.4956; 0.2623 0.7414 0.5002; 0.4843 0.2438 0.2492; 0.4839 0.2416 0.7484; 0.5186 0.5095 0.9979; 0.4888 0.7425 0.2475; 0.7336 0.0102 0.7491; 0.7689 0.2434 0.9972; 0.7637 0.2425 0.5027; 0.7676 0.7456 0.9986", "Zr": "0.9803 0.2332 0.2633; 0.0065 0.5096 0.9936; 0.9819 0.7434 0.7504; 0.2339 0.0081 0.2497; 0.2353 0.0086 0.7511; 0.2639 0.2446 0.9952; 0.2360 0.5084 0.7510; 0.2699 0.7404 0.0041; 0.5154 0.0114 0.9973; 0.5123 0.0050 0.4991; 0.4833 0.7422 0.7480; 0.7312 0.0100 0.2481; 0.7378 0.5107 0.2471; 0.7335 0.5076 0.7488; 0.7618 0.7422 0.4993", "Ge": "0.2523 0.4999 0.2582", "O": "0.1318 0.1614 0.1347; 0.1154 0.1388 0.3809; 0.1335 0.1433 0.6243; 0.1219 0.1522 0.8713; 0.1666 0.4039 0.3829; 0.0726 0.4045 0.6660; 0.1763 0.4095 0.9290; 0.1443 0.5857 0.1480; 0.1096 0.6561 0.3908; 0.1339 0.6422 0.6320; 0.1131 0.6465 0.8864; 0.0768 0.8972 0.1827; 0.1838 0.9113 0.4332; 0.0664 0.9094 0.6788; 0.1902 0.9057 0.9256; 0.3821 0.1155 0.1246; 0.3639 0.1006 0.3743; 0.3821 0.1123 0.6211; 0.3690 0.1079 0.8732; 0.3175 0.3614 0.1728; 0.4194 0.3340 0.4165; 0.3195 0.3472 0.6661; 0.4294 0.3457 0.9220; 0.4001 0.6163 0.1186; 0.3517 0.6029 0.3595; 0.3770 0.6129 0.6255; 0.3657 0.6069 0.8749; 0.3197 0.8418 0.1795; 0.4334 0.8310 0.4291; 0.3182 0.8464 0.6735; 0.4328 0.8414 0.9287; 0.6345 0.1495 0.1235; 0.6111 0.1439 0.3740; 0.6333 0.1441 0.6244; 0.6159 0.1488 0.8742; 0.5752 0.4055 0.1740; 0.6871 0.3998 0.4140; 0.5725 0.4049 0.6872; 0.6866 0.4115 0.9332; 0.6421 0.6435 0.1235; 0.6219 0.6490 0.3687; 0.6352 0.6475 0.6282; 0.6161 0.6458 0.8762; 0.5660 0.9116 0.1771; 0.6807 0.9121 0.4295; 0.5653 0.9131 0.6811; 0.6826 0.9137 0.9289; 0.8750 0.1177 0.1327; 0.8655 0.1086 0.3773; 0.8841 0.1049 0.6248; 0.8602 0.1149 0.8704; 0.8638 0.3698 0.1621; 0.9321 0.3411 0.4318; 0.8196 0.3417 0.6744; 0.9344 0.3426 0.9174; 0.8951 0.6221 0.1225; 0.8676 0.6046 0.3751; 0.8840 0.6066 0.6234; 0.8651 0.6024 0.8752; 0.8197 0.8479 0.1761; 0.9278 0.8455 0.4272; 0.8156 0.8436 0.6765; 0.9256 0.8358 0.9192"}}, "run_times": ["one phase's search with PET-MAD, and its r²SCAN+rVV10 relaxations in our DFT code, 20 runs (95 atoms): 292 to 5,503 s each on 8 vCPUs (AMD EPYC, Intel Xeon).", "tighter r²SCAN+rVV10 relaxations of the phases in our DFT code, 12 runs (95 atoms): 56 to 274 s each on 8 vCPUs (AMD EPYC, Intel Xeon).", "r²SCAN+rVV10 single points in our DFT code, with a search for lower electronic states and Bader charges (95 atoms): 5,405 s on 8 vCPUs (Intel Xeon).", "the phases, bands and saddle relaxed again in r²SCAN, in our DFT code, with steps from PET-MAD (95 atoms): 2,032 s on 8 vCPUs (Intel Xeon).", "tighter r²SCAN relaxations of the phases in our DFT code (95 atoms): 562 s on 8 vCPUs (Intel Xeon).", "r²SCAN single points in our DFT code, with a search for lower electronic states (95 atoms): 1,183 s on 8 vCPUs (Intel Xeon).", "the phases, bands and saddle relaxed again in PBEsol, in our DFT code, with steps from PET-MAD (95 atoms): 1,329 s on 8 vCPUs (Intel Xeon).", "tighter PBEsol relaxations of the phases in our DFT code (95 atoms): 214 s on 8 vCPUs (Intel Xeon).", "PBEsol single points in our DFT code, with a search for lower electronic states (95 atoms): 231 s on 8 vCPUs (Intel Xeon).", "the phases, bands and saddle relaxed again in LDA, in our DFT code, with steps from PET-MAD (95 atoms): 1,503 s on 8 vCPUs (Intel Xeon).", "tighter LDA relaxations of the phases in our DFT code (95 atoms): 174 s on 8 vCPUs (Intel Xeon).", "LDA single points in our DFT code, with a search for lower electronic states (95 atoms): 379 s on 8 vCPUs (Intel Xeon).", "HSE06 single points in our DFT code, with a search for lower electronic states (95 atoms): 6,151 s on 16 vCPUs (Intel Xeon).", "r²SCAN+rVV10 single points in our DFT code, with a search for lower electronic states, 2 runs (95 atoms): 219 to 229 s each on 16 vCPUs (Intel Xeon)."]}